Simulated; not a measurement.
{"formula": "KAgPtF6", "space_group": "P-31c", "property": "orbital make-up of the electronic states", "method": {"name": "r²SCAN, with Löwdin's projections of the states", "program": "our DFT code", "known_error": "In our tests on 61 crystals, our DFT code and VASP agreed within 0.05 eV on a centre and 1 point on a share nine times in ten, but another choice of orbitals often changes a share by 10 to 60% of itself, and typically moves a centre by 0.1 eV, or by 0.3 for an early metal's d and 0.7 for a metal's p."}, "notes": ["Our DFT code projects the states on free atoms' orbitals, made orthogonal by Löwdin's method, and our own script averages over energy, so counts and shares are approximate.", "A shell's centre is the mean energy of the middle 80% of its filled states, over all its element's atoms, and its marks are the means around their 10% and 90% points. Its count includes its share of the bonds, so a formally empty shell has one too.", "What a shell has below the lowest energy that is counted, as in the 2s bands of N, O and F, is left out, so its count can be short.", "Energies are from the valence-band top, and states are counted down to −12 eV, or −17 for K 3p. A shell may have gaps between its marks, so its centre is a mean and needn't be a level. Weight in a distant band can pull a mark far out, and the centre too.", "The shares of the highest filled and the lowest empty state are means over any states that are degenerate with them. Those within 0.3 eV can differ, since a flatter band nearby can outweigh that state.", "The rest of the states lies in shells that aren't named, such as most elements' outer s, or in no orbital, as between the atoms. Most metals' empty p shells aren't projected on, so their neighbours' counts and shares take in part of that weight.", "These states are calculated without spin–orbit coupling, which would split Pt 5d.", "The remaining notes are on the crystal's structure and ground state.", "r²SCAN puts Cu's and Ag's filled d levels too high, so such a compound's gap is typically 1 to 2 eV too narrow, and can close."], "structure": {"cell": {"a": 6.241, "c": 8.06}, "sites": [["K", "2c", "1/3", "2/3", 0.25], ["Ag", "2b", 0, 0, 0], ["Pt", "2d", "2/3", "1/3", 0.25], ["F", "12i", 0.0792, 0.3998, 0.6159]], "relaxed_in": "r²SCAN", "starting_structure": "a calculated one from the Alexandria database"}, "values": {"filled_shells": {"K 3p": {"electrons_per_atom": 6.0, "centre_eV": -11.04, "lower_mark_eV": -11.1, "upper_mark_eV": -11.0}, "Ag 4d": {"electrons_per_atom": 9.9, "centre_eV": -0.84, "lower_mark_eV": -2.0, "upper_mark_eV": -0.2}, "Pt 5d": {"electrons_per_atom": 7.4, "centre_eV": -3.42, "lower_mark_eV": -6.6, "upper_mark_eV": -0.4}, "F 2p": {"electrons_per_atom": 5.6, "centre_eV": -3.78, "lower_mark_eV": -6.1, "upper_mark_eV": -1.6}}, "shares_within_0.3_eV_of_the_valence_band_top_percent": {"Ag 4d": 53, "F 2p": 27, "Pt 5d": 19, "the rest": 2}, "shares_within_0.3_eV_of_the_conduction_band_bottom_percent": {"Pt 5d": 52, "F 2p": 32, "the rest": 15}, "shares_of_the_highest_filled_state_percent": {"Ag 4d": 52, "F 2p": 28, "Pt 5d": 18, "the rest": 1}, "shares_of_the_lowest_empty_state_percent": {"Pt 5d": 51, "F 2p": 28, "the rest": 21}}, "ground_state": {"method": "r²SCAN", "program": "our DFT code", "energy_above_hull_meV_per_atom": 36, "magnetic_order": "none"}, "notes_on_the_results": {"notes": ["The highest energy at which K 3p holds most of the states is −11.01 eV, and the next band begins 4.15 eV above that."]}, "run_times": {"this_property": ["Our DFT code, r²SCAN single point with density of states (18 atoms, 75 k-points, 700-point k-mesh for the density of states): 26 s on 16 vCPUs (Intel Xeon)."]}}